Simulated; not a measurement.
{"material": "amorphous Sc₂O₃", "defect": "Ti in place of Sc", "method": "These results are calculated by density functional theory, in the hybrid HSE06 unless a key names another functional. The film is modelled by 6 periodic cells, with no surface, which were chosen from 11 for a low energy and a wide gap. First the learned potential PET-MAD-S 1.6 quenched them from the melt at about 300 K/ps, with springs to keep hot anions from pairing. r²SCAN then aged each by keeping whichever of over 100 local disturbances lowered it, and r²SCAN+rVV10 relaxed it to zero stress. Plain r²SCAN then relaxed its atoms once more. Each site is a random Sc atom of a cell. The film only relaxes about the defect, and isn't melted or annealed with it, so an impurity that was there during growth may be bonded otherwise. Our plane-wave PAW DFT code relaxed each charge at fixed volume and spin, first in r²SCAN (500 eV) from distorted starts and from the neighbouring charges' structures, and then in HSE06 (450 eV) from the best of those, at Γ. Spin–orbit coupling and zero-point motion are left out. Charged cells have Kumagai and Oba's correction, and vertical levels that of Gake et al., both in our own code, with the film's dielectric constants from perturbation theory in r²SCAN, at Γ in one to three of its cells.", "known_error": "In our tests, mostly on vacancies, H and main-group guests in oxides and nitrides, a site's thermodynamic level in HSE06 moved by 0.05 eV in VASP at the same structures (root mean square), by 0.2 in a cell four times as large, and by 0.2 with 60% more starts, which moved a mean of six sites by 0.1. Most hardly moved, and a few by 1 eV or more. Those starts moved HSE06's vertical levels by 0.4 eV, and formation energies in both HSE06 and r²SCAN by 0.2, apart from two sites in Si₃N₄. Where we compared them, HSE06's gaps of such cells lay from about 1.5 eV under measured ones (SiO₂ and AlN) to about 1 over (Nb₂O₅), so whether a level near an edge is in a real film's gap isn't settled.", "check_against_measurements": "In HSE06, eleven vertical levels in amorphous oxides were 0.9 eV from measured absorption, photoemission and detrapping energies (root mean square), which misses our bar of 0.6, though an absorption also has the attraction that these leave out. The error in a change was 1.2 eV, against 2.1 for predicting none. HSE06's thermodynamic levels in two silicate glasses failed against redox potentials in melts: under 80% of pairs were in order, and changes were worse than predicting none. A melt compensates each charge and these cells don't, and the errors follow the defect's charge, by about 1 eV for each unit.", "definitions": "A level is the Fermi level at which two relaxed charges are equal in energy, whatever barrier lies between them. A vertical level keeps the atoms of its first charge, and has no attraction between electron and hole. Each method's edges are its own highest filled and lowest empty levels of the same cell with nothing added. They can be tail states, and they and the film's own traps can lie on the miscoordinated atoms that a fast quench leaves. U is the level at which a charge gains an electron less that at which it loses one. It is given only at sites where every carrier is on or beside the defect, and the spin on the Ti changes in both steps with no bond between anions made or broken, so its mean needn't be the difference of the mean levels. A carrier counts as spread if under about half of it lies in a sphere of 15 atoms' volume. So small a cell can't hold a shallow, hydrogen-like state. A state with no unpaired electron is spin-restricted. Each method has its own state of each charge, which is the lowest that it found, except that one with a spread carrier has to be 0.7 eV lower to count, and one with a carrier trapped elsewhere 0.5 eV. Charges that weren't tried can be lower, as the film itself can trap further carriers. A bond is any contact within 0.45 Å of the covalent radii's sum that no third atom bridges at over 80°. Formation energies have the Fermi level at the method's own valence edge, and exchange atoms with ω-Ti and hcp Sc. They leave out what the glass itself gained, where undoing the defect shows a gain. If the Ti held all the change, its formal valence would be the charge plus 3. An atom's spin or share is that in its Voronoi cell.", "charges_tried": ["+1", "0", "−1"], "site": "1 of 6", "place_angstrom": [9.91, 3.48, 7.35], "bonds_of_the_Sc_that_was_there_in_r2scan": "O at 1.96, O at 2.00, O at 2.03, O at 2.07, O at 2.10 Å", "the_host_cells_atoms_by_number_of_bonds_in_r2scan": {"O": {"3": 4, "4": 51, "5": 8}, "Sc": {"5": 5, "6": 28, "7": 9}}, "structure_before_relaxing_made_from_the_r2scan_host": {"lattice_angstrom": [[10.587, -0.174, -0.213], [-0.176, 10.63, -0.289], [-0.214, -0.291, 10.99]], "positions_angstrom": {"O1": [7.48, 3.01, 3.2], "O2": [3.32, 0.96, 7.5], "O3": [-0.55, 3.0, 2.89], "O4": [5.88, 6.0, 7.72], "O5": [9.11, 4.94, 4.16], "O6": [10.63, 7.21, -0.68], "O7": [1.96, 3.74, 3.18], "O8": [6.01, 0.62, 4.4], "O9": [0.87, 6.06, 4.44], "O10": [5.99, 0.37, 7.21], "O11": [0.23, 1.88, 7.98], "O12": [7.01, 1.21, 1.12], "O13": [8.42, 7.66, 8.18], "O14": [2.43, 4.16, 0.59], "O15": [3.97, 6.04, 3.98], "O16": [9.09, 2.67, 5.72], "O17": [1.48, 0.94, 2.59], "O18": [4.4, 0.67, 1.98], "O19": [3.49, 9.2, 10.51], "O20": [4.55, 3.31, 3.71], "O21": [0.5, -0.66, 5.64], "O22": [2.6, 6.56, 9.96], "O23": [5.33, 4.01, 9.64], "O24": [2.89, 8.97, 2.22], "O25": [9.31, 7.38, 5.75], "O26": [5.19, 6.77, 10.14], "O27": [-0.22, 4.79, 1.1], "O28": [3.44, 3.02, 5.84], "O29": [7.9, 5.2, 9.62], "O30": [2.44, 8.06, 5.37], "O31": [6.29, 8.31, 6.71], "O32": [7.9, 6.44, 2.11], "O33": [9.21, 9.9, 1.28], "O34": [9.3, -0.58, 9.27], "O35": [10.46, 4.31, 9.16], "O36": [2.51, 6.45, 1.64], "O37": [7.63, 8.29, 3.86], "O38": [5.74, 8.94, 1.67], "O39": [5.2, 6.13, 1.6], "O40": [1.0, 9.9, 7.99], "O41": [2.87, 3.74, 8.76], "O42": [10.04, 1.95, 0.08], "O43": [3.47, 8.77, 7.67], "O44": [2.17, 1.66, -0.06], "O45": [3.41, 0.31, 4.92], "O46": [8.41, 10.31, 6.4], "O47": [7.67, 4.02, 0.64], "O48": [0.85, 4.42, 6.59], "O49": [7.68, 2.36, 9.05], "O50": [4.76, 1.13, 10.14], "O51": [6.19, 9.74, 9.3], "O52": [3.43, 5.86, 6.79], "O53": [4.94, 3.3, 1.1], "O54": [5.1, 8.5, 4.46], "O55": [0.17, 8.19, 3.0], "O56": [0.59, 7.31, 7.88], "O57": [0.76, 9.56, 10.6], "O58": [7.57, 7.7, 10.86], "O59": [9.23, 0.4, 3.84], "O60": [1.06, 2.11, 5.28], "O61": [6.05, 3.31, 6.33], "O62": [6.46, 5.66, 4.92], "O63": [8.41, 4.9, 7.05], "Sc64": [0.43, 0.69, 9.72], "Sc65": [6.79, 9.69, 5.19], "Sc66": [2.12, 2.69, 7.25], "Sc67": [1.84, 8.38, 9.21], "Sc68": [9.62, 8.96, -0.51], "Sc69": [0.35, 4.0, 4.53], "Sc70": [4.34, 7.64, 6.19], "Sc71": [6.87, 6.0, 0.25], "Sc72": [2.42, 10.6, 0.84], "Sc73": [9.07, 3.46, 10.37], "Sc74": [7.63, 3.8, 5.05], "Sc75": [2.07, 7.37, 3.38], "Sc76": [7.68, 0.33, 8.44], "Sc77": [1.48, 6.38, 6.34], "Sc78": [4.59, -0.18, 8.61], "Sc79": [3.7, 4.7, 2.22], "Sc80": [9.48, 6.92, 3.88], "Sc81": [7.75, 8.57, 1.82], "Sc82": [3.38, 2.72, 10.42], "Sc83": [4.92, 1.54, 5.99], "Sc84": [3.99, 7.6, 0.64], "Sc85": [2.63, 2.05, 4.07], "Sc86": [4.37, 9.93, 3.23], "Sc87": [5.88, 6.88, 3.39], "Sc88": [9.96, 0.89, 5.66], "Sc89": [6.76, 4.19, 8.17], "Sc90": [5.75, 2.14, 2.66], "Sc91": [8.86, 1.32, 2.06], "Sc92": [9.84, 8.84, 7.05], "Sc93": [1.0, 2.92, 1.47], "Sc94": [9.56, 6.1, 8.72], "Sc95": [1.3, 5.83, 0.1], "Sc96": [4.56, 4.62, 5.35], "Sc97": [8.75, 4.43, 2.25], "Sc98": [5.46, 10.43, 0.2], "Sc99": [2.15, 9.95, 6.21], "Sc100": [6.19, 2.47, 10.73], "Sc101": [4.03, 5.48, 8.83], "Sc102": [7.51, 6.69, 6.39], "Sc103": [6.52, 7.75, 8.96], "Sc104": [0.09, 10.14, 3.21], "Ti105": [9.91, 3.48, 7.35]}}, "gap_in_hse06_ev": 5.59, "gap_in_r2scan_ev": 4.3, "levels": [{"charges": "+1/0", "above_valence_edge_in_hse06_ev": 3.93, "below_conduction_edge_in_hse06_ev": 1.66, "above_valence_edge_in_r2scan_ev": 3.32}, {"charges": "0/−1", "above_valence_edge_in_hse06_ev": 4.65, "below_conduction_edge_in_hse06_ev": 0.94, "above_valence_edge_in_r2scan_ev": 4.12}], "vertical_levels": [{"from_charge": "+1", "to_charge": "0", "above_valence_edge_in_hse06_ev": 5.13, "below_conduction_edge_in_hse06_ev": 0.46}, {"from_charge": "0", "to_charge": "+1", "above_valence_edge_in_hse06_ev": 2.55, "below_conduction_edge_in_hse06_ev": 3.04}, {"from_charge": "0", "to_charge": "−1", "above_valence_edge_in_hse06_ev": 5.59, "below_conduction_edge_in_hse06_ev": 0.0, "notes_on_hse06": ["Here it lies within the conduction band."]}, {"from_charge": "−1", "to_charge": "0", "above_valence_edge_in_hse06_ev": 3.54, "below_conduction_edge_in_hse06_ev": 2.05}], "u_by_charge_in_hse06_ev": {"0": 0.73}, "gained_by_the_glass_itself_in_hse06_ev": 0.02, "states_in_hse06": [{"charge": "+1", "unpaired_electrons": 0, "lowest_of_the_charges_tried_at_fermi_levels": "below 3.93 eV", "formation_energy_in_r2scan_ev": -1.81, "correction_included_in_hse06_ev": 0.08, "bonds_of_the_added_Ti": "O at 1.78, O at 1.88, O at 1.90, O at 1.91, O at 2.00 Å", "unpaired_electrons_tried_in_either_method": [0], "starts": {"HSE06": 1, "r²SCAN": 6}, "largest_force_ev_per_angstrom": 0.029, "relaxed_positions_of_atoms_that_moved_over_0.15_angstrom": {"O11": [0.17, 2.02, 7.97], "O16": [9.05, 2.68, 5.87], "O35": [10.36, 4.22, 8.99]}}, {"charge": "0", "unpaired_electrons": 1, "carriers": "on or beside the defect", "lowest_of_the_charges_tried_at_fermi_levels": "above 3.93 eV and below 4.65 eV", "formation_energy_in_r2scan_ev": 1.51, "bonds_of_the_added_Ti": "O at 1.92, O at 1.95, O at 1.97, O at 2.01, O at 2.08 Å", "atoms_with_most_spin": [{"atom": "Ti105", "spin": 0.82}], "unpaired_electrons_tried_in_either_method": [1], "starts": {"HSE06": 1, "r²SCAN": 8}, "largest_force_ev_per_angstrom": 0.025}, {"charge": "−1", "unpaired_electrons": 2, "carriers": "on or beside the defect", "lowest_of_the_charges_tried_at_fermi_levels": "above 4.65 eV", "formation_energy_in_r2scan_ev": 5.63, "correction_included_in_hse06_ev": 0.09, "bonds_of_the_added_Ti": "O at 1.97, O at 2.02, O at 2.07, O at 2.12, O at 2.15 Å", "atoms_with_most_spin": [{"atom": "Ti105", "spin": 1.38}, {"atom": "Sc73", "spin": 0.18, "from_the_added_atom_angstrom": 2.9, "bonds": "O at 2.05, O at 2.09, O at 2.11, O at 2.12, O at 2.16, O at 2.28 Å"}], "other_minima": [{"uncorrected_energy_over_this_in_hse06_ev": 0.45, "unpaired_electrons": 0}], "unpaired_electrons_tried_in_either_method": [0, 2], "starts": {"HSE06": 2, "r²SCAN": 9}, "largest_force_ev_per_angstrom": 0.02, "relaxed_positions_of_atoms_that_moved_over_0.15_angstrom": {"O6": [10.74, 7.26, -0.81], "Ti105": [9.85, 3.38, 7.48]}}]}